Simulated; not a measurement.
{"subject": "A step of wet etching: the Si–Ge bond of Si(OH)₃–Ge(SiH₃)₃, attacked in water by peracetic acid, as an oxidant, with 3 further water molecules", "context": "The cluster is a free molecule that stands for one site of SiGe, with no lattice to hold it. The etchant is met in mixtures of HF, H₂O₂ and acetic acid. Clusters and etchants are crossed systematically, so this needn't be a workable etch, and one step's rate isn't a film's etch rate.", "cluster_smiles": "O[Si:1](O)(O)[Ge:2]([SiH3])([SiH3])[SiH3]", "etchant_smiles": "[OH:3][O:4]C(C)=O", "numbered_atoms": "1 is the centre, 2 leaves it, and 3 or an atom like it attacks, and parts from 4. Protons on N, O, S and halogens are free to move, so the names are of the starting forms.", "total_charge": 0, "method": {"search": "A learned potential (OrbMol-v2), with a correction for the solvent that we fitted to DFT, searched at random for the complexes, intermediates and saddles, with protons passing directly or by way of the other molecules. It kept only paths on which the named etchant breaks the named bond, though a water may bind the centre too, and which leave the cluster's other bonds whole. So an attack by another of the molecules, on another bond or on a capping group may be faster. Most of that search ran on a quicker network that we taught to copy the potential, which then refined the lowest. All structures are closed shells, so no path by way of radicals, or of the solid's own electrons and holes, was searched.", "structures_and_vibrations": "B3LYP-D4 in PySCF, in a C-PCM continuum of water with SMD's radii (but at least 2 Å for metals), then converged the lowest candidates, followed each saddle downhill to both its ends by relaxations in short steps, and gave the vibrations, by differences of its forces. Its basis is def2-SVP on H to F, and def2-TZVP on heavier atoms without the main groups' f functions, with diffuse functions on N, chalcogens and halogens. Every structure, vibration and energy here is from DFT or beyond. ", "energies": "Final energies are single points by PySCF, in the def2-TZVPD basis with density fitting, in SMD's continuum of water at 25 °C, with SMD18's radii for Br and I and at least 2 Å for each metal. Elements past Kr have def2's scalar-relativistic core potentials, and there is no other relativity, no spin–orbit coupling and no counterpoise correction. The second continuum is C-PCM, with 1.2 times the van der Waals radii (1.32 Å for H, and at least 2.4 Å for metals) and no surface tensions. The values in a vacuum are on the same structures. There most ions with two or more negative charges don't bind their last electrons, which only the basis holds in. CCSD(T) is a composite estimate of its basis limit in a vacuum, with ωB97M-V's solvation energy added: Hartree–Fock in quadruple zeta, MP2's correlation extrapolated from triple and quadruple zeta (both by PySCF), and Psi4's DLPNO-CCSD(T) less its local MP2 in triple zeta, with its normal cut-offs, but for a tight one on pairs and looser ones on triples. The bases are jun-cc-pV(n+d)Z for H, B to F and Al to Cl, cc-pwCVnZ for the d block, and aug-cc-pwCVnZ less its highest diffuse shell for the heavier p block, with core potentials from Cu on. The d block's outer cores and the heavier p block's d shells are correlated, and other cores are frozen. On 14 small reactions of ours, the local approximation was 0.014 eV (0.6% of their mean size) from canonical CCSD(T) on average, and at most 0.04 eV (3%), and bound every complex a little too weakly.", "charges_and_bond_orders": "Charges, Wiberg's bond orders (both in intrinsic atomic orbitals) and frontier levels are ωB97M-V's in SMD. Atoms are numbered by their lines in that point's own structure, and angles are in degrees.", "free_energies": "A free energy adds to each method's energy the zero-point and thermal terms of a rigid rotor and harmonic oscillator, with Grimme's free-rotor entropy for soft modes, at 1 mol/L. Each state is the lowest arrangement that was found for it, with no symmetry number or entropy of conformers, so values are for one bond. Changes of conformer and of hydrogen bonds, the moves of protons away from an intermediate's centre or within the reactants' and products' complexes, and a metal's uptake of water are all taken to be fast.", "barriers_and_rates": "The barrier is the largest rise in free energy along the path, from the separate reactants, their complex, or any intermediate that is reached before that rise's top. B3LYP-D4, with estimated thermal terms, judges which minima off the path are so reached. But where such a minimum seemed deep enough to raise the barrier, and its way in lay within about 30 kJ/mol of that top, ωB97M-V at 25 °C settles it for all methods. Every method's barrier is along the path that is lowest by ωB97M-V, which needn't be its own lowest. Rates are Eyring's, with no tunnelling or recrossing. The continuum is that of pure water at 25 °C at every temperature, which is a rough stand-in for a hot or concentrated bath, and its own entropy is counted in the energy. Bringing molecules together costs a gas's entropy here, so a barrier from the separate reactants probably grows too fast with temperature, by roughly 15 kJ/mol in 100 K, and these rates give no reliable activation energy."}, "known_errors": "These calculations missed their check against measurements, in every method. On 31 measured rates of molecules in water, ωB97M-V's barriers are 13 kJ/mol (17%) off on average, which is over a hundredfold in rate. It orders 49 of 53 clearly different pairs of molecules' rates rightly, but its differences are about as far off as the measured ones are large. Against 19 etch rates of Si, Ge and their compounds, each taken as one site's barrier, it's 27 kJ/mol (30%) off, and orders only 16 of 21 clear pairs rightly, so it doesn't predict selectivities. Its 22 activation energies are 30 kJ/mol (51%) too low on average. No molecule tested an oxidation, fluoride's attack on Si, or any bond of Si or Ge but Si–O, and nothing tested HfO₂, ZrO₂, a low-k film or any III–V compound but AlN. For bonds of Ge, ωB97M-V rightly makes SiGe slower than Si in TMAH, but with a barrier 40 kJ/mol (46%) too high. That of Ge in H₂O₂ is 57 (83%) too high, which wrongly makes it slower than Si there, though it really etches far faster. In our oxidations by peroxides, ωB97M-V is on average 14 kJ/mol (about 12% of the barrier) above CCSD(T) at 100 highest saddles whose O–O is over 1.7 Å, by up to 49, but on average level with it at 292 shorter ones. So a barrier with a long O–O is probably too high, and its choice between two mechanisms with unlike O–O lengths is unreliable. The products' complex is the lowest oxidised form that was found, which may lie further steps beyond the last saddle. In our own tests, three new searches in place of the one, with an earlier and less thorough way of following them up, moved 102 barriers by 4 kJ/mol (6%) on average, 13 of them by over 10, and by at most 26. Converging and vibrating the structures again in a triple-zeta basis on every atom moved 21 smaller cases' barriers by 1.2 kJ/mol (1.4%) on average, and by at most 4. The forces leave out the grid's response. Adding it, on a finer grid, moved 34 structures' free energies by 0.3 kJ/mol on average (0.4% of a typical barrier), and by at most 3.", "separate_reactants": {"about": "The zero of every level is the cluster alone at 1 mol/L, and the etchant together with its waters at 1 mol/L, each in the continuum.", "cluster": {"centre": "Si2", "centre's_charge": 1.62, "centre's_neighbours": [{"atoms": "Si2–Ge5", "group": "Ge(Si)(Si)(Si), which leaves", "length_ang": 2.378, "bond_order": 0.87, "charge": -0.4}, {"atoms": "Si2–O1", "group": "OH", "length_ang": 1.648, "bond_order": 0.77, "charge": -0.91, "hydrogen_bonds_accepted": 0, "angle_from_the_leaving_atom": 105}, {"atoms": "Si2–O3", "group": "OH", "length_ang": 1.648, "bond_order": 0.75, "charge": -0.91, "hydrogen_bonds_accepted": 0, "angle_from_the_leaving_atom": 114}, {"atoms": "Si2–O4", "group": "OH", "length_ang": 1.648, "bond_order": 0.75, "charge": -0.91, "hydrogen_bonds_accepted": 0, "angle_from_the_leaving_atom": 114}], "highest_filled_eV": -9.529, "lowest_empty_eV": 0.703, "imaginary_modes_counted_as_real_per_cm": ["34i"]}, "etchant_with_its_waters": {"molecules": "C₂H₄O₃ + 3 H₂O", "highest_filled_eV": -11.032}}, "mechanism": "oxidation in several steps", "lowest_path_found": [{"point": "the reactants' complex", "molecules": "GeSi₄H₁₂O₃ + C₂H₄O₃ + 3 H₂O", "free_energy_at_25_C_kJ_per_mol": {"ωB97M-V": 13.3, "PBE0-D3(BJ)": 11.5, "r²SCAN-D4": 11.2, "LC-ωPBE-D3(BJ)": 14.5, "ωB97M-V in C-PCM": 21.3}, "energy_without_thermal_terms_by_ωB97M-V_kJ_per_mol": -53.0, "centre": "Si2", "centre's_charge": 1.58, "centre's_neighbours": [{"atoms": "Si2–Ge5", "group": "Ge(Si)(Si)(Si), which leaves", "length_ang": 2.382, "bond_order": 0.86, "charge": -0.39}, {"atoms": "Si2–O1", "group": "OH", "length_ang": 1.646, "bond_order": 0.76, "charge": -0.92, "hydrogen_bonds_accepted": 0, "angle_from_the_leaving_atom": 114}, {"atoms": "Si2–O3", "group": "OH", "length_ang": 1.649, "bond_order": 0.74, "charge": -0.9, "hydrogen_bonds_accepted": 1, "angle_from_the_leaving_atom": 112}, {"atoms": "Si2–O4", "group": "OH", "length_ang": 1.644, "bond_order": 0.78, "charge": -0.92, "hydrogen_bonds_accepted": 0, "angle_from_the_leaving_atom": 106}]}, {"point": "saddle 1", "what": "Between the two ends of its descents, Si2–O9 forms and H34 moves from O9 to O14.", "unstable_mode_per_cm": "169i", "that_mode_mostly_changes": ["Si2–O9", "O9–H34", "O14–H34"], "free_energy_at_25_C_kJ_per_mol": {"ωB97M-V": 71.0, "PBE0-D3(BJ)": 70.7, "r²SCAN-D4": 59.2, "LC-ωPBE-D3(BJ)": 75.1, "ωB97M-V in C-PCM": 80.8}, "energy_without_thermal_terms_by_ωB97M-V_kJ_per_mol": 4.9, "centre": "Si2", "centre's_charge": 1.58, "centre's_neighbours": [{"atoms": "Si2–Ge5", "group": "Ge(Si)(Si)(Si), which leaves", "length_ang": 2.399, "bond_order": 0.83, "charge": -0.38}, {"atoms": "Si2–O1", "group": "OH", "length_ang": 1.697, "bond_order": 0.66, "charge": -0.93, "hydrogen_bonds_accepted": 0, "angle_from_the_leaving_atom": 100}, {"atoms": "Si2–O3", "group": "OH", "length_ang": 1.65, "bond_order": 0.76, "charge": -0.91, "hydrogen_bonds_accepted": 0, "angle_from_the_leaving_atom": 117}, {"atoms": "Si2–O4", "group": "OH", "length_ang": 1.683, "bond_order": 0.69, "charge": -0.87, "hydrogen_bonds_accepted": 1, "angle_from_the_leaving_atom": 120}, {"atoms": "Si2–O9", "group": "O(O)", "length_ang": 2.267, "bond_order": 0.23, "charge": -0.48, "hydrogen_bonds_accepted": 1, "angle_from_the_leaving_atom": 79}], "other_changing_bonds": [{"atoms": "O9–H34", "length_ang": 1.364, "bond_order": 0.29}, {"atoms": "O14–H34", "length_ang": 1.097, "bond_order": 0.55}]}, {"point": "intermediate 1", "what": "an adduct", "molecules": "GeSi₄C₂H₁₅O₆⁻ + H₃O⁺ + 2 H₂O", "free_energy_at_25_C_kJ_per_mol": {"ωB97M-V": 61.9, "PBE0-D3(BJ)": 56.3, "r²SCAN-D4": 40.8, "LC-ωPBE-D3(BJ)": 69.1, "ωB97M-V in C-PCM": 66.0}, "energy_without_thermal_terms_by_ωB97M-V_kJ_per_mol": -13.4, "centre": "Si2", "centre's_charge": 1.58, "centre's_neighbours": [{"atoms": "Si2–Ge5", "group": "Ge(Si)(Si)(Si), which leaves", "length_ang": 2.429, "bond_order": 0.77, "charge": -0.36}, {"atoms": "Si2–O1", "group": "OH", "length_ang": 1.692, "bond_order": 0.68, "charge": -0.87, "hydrogen_bonds_accepted": 1, "angle_from_the_leaving_atom": 123}, {"atoms": "Si2–O3", "group": "OH", "length_ang": 1.679, "bond_order": 0.7, "charge": -0.88, "hydrogen_bonds_accepted": 1, "angle_from_the_leaving_atom": 121}, {"atoms": "Si2–O4", "group": "OH", "length_ang": 1.769, "bond_order": 0.54, "charge": -0.85, "hydrogen_bonds_accepted": 1, "angle_from_the_leaving_atom": 93}, {"atoms": "Si2–O9", "group": "O(O)", "length_ang": 1.837, "bond_order": 0.5, "charge": -0.54, "hydrogen_bonds_accepted": 0, "angle_from_the_leaving_atom": 80}]}, {"point": "saddle 2", "what": "Between the two ends of its descents, Ge5–O9 forms, Si2–Ge5 breaks and O9–O10 breaks.", "unstable_mode_per_cm": "338i", "that_mode_mostly_changes": ["O9–O10", "Ge5–O9"], "free_energy_at_25_C_kJ_per_mol": {"ωB97M-V": 74.1, "PBE0-D3(BJ)": 61.2, "r²SCAN-D4": 34.1, "LC-ωPBE-D3(BJ)": 89.4, "ωB97M-V in C-PCM": 77.9}, "energy_without_thermal_terms_by_ωB97M-V_kJ_per_mol": 0.9, "centre": "Si2", "centre's_charge": 1.62, "centre's_neighbours": [{"atoms": "Si2–Ge5", "group": "Ge(Si)(Si)(Si), which leaves", "length_ang": 2.473, "bond_order": 0.68, "charge": -0.34}, {"atoms": "Si2–O1", "group": "OH", "length_ang": 1.69, "bond_order": 0.68, "charge": -0.87, "hydrogen_bonds_accepted": 1, "angle_from_the_leaving_atom": 124}, {"atoms": "Si2–O3", "group": "OH", "length_ang": 1.675, "bond_order": 0.7, "charge": -0.88, "hydrogen_bonds_accepted": 1, "angle_from_the_leaving_atom": 121}, {"atoms": "Si2–O4", "group": "OH", "length_ang": 1.752, "bond_order": 0.55, "charge": -0.85, "hydrogen_bonds_accepted": 1, "angle_from_the_leaving_atom": 92}, {"atoms": "Si2–O9", "group": "O(O)", "length_ang": 1.782, "bond_order": 0.56, "charge": -0.54, "hydrogen_bonds_accepted": 0, "angle_from_the_leaving_atom": 74}], "other_changing_bonds": [{"atoms": "Ge5–O9", "length_ang": 2.619, "bond_order": 0.12}, {"atoms": "O9–O10", "length_ang": 1.59, "bond_order": 0.79}]}, {"point": "the products' complex", "molecules": "GeSi₄H₁₂O₄ + C₂H₄O₂ + 3 H₂O", "free_energy_at_25_C_kJ_per_mol": {"ωB97M-V": -441.5, "PBE0-D3(BJ)": -424.7, "r²SCAN-D4": -432.5, "LC-ωPBE-D3(BJ)": -434.0, "ωB97M-V in C-PCM": -434.4}, "energy_without_thermal_terms_by_ωB97M-V_kJ_per_mol": -512.2, "centre": "Si2", "centre's_charge": 1.92, "centre's_neighbours": [{"atoms": "Si2–Ge5", "group": "Ge(O)(Si)(Si)(Si), which leaves", "length_ang": 3.159, "bond_order": 0, "charge": 0.3}, {"atoms": "Si2–O1", "group": "OH", "length_ang": 1.628, "bond_order": 0.78, "charge": -0.94, "hydrogen_bonds_accepted": 0}, {"atoms": "Si2–O3", "group": "OH", "length_ang": 1.641, "bond_order": 0.73, "charge": -0.91, "hydrogen_bonds_accepted": 0}, {"atoms": "Si2–O4", "group": "OH", "length_ang": 1.632, "bond_order": 0.76, "charge": -0.94, "hydrogen_bonds_accepted": 0}, {"atoms": "Si2–O9", "group": "O(Ge)", "length_ang": 1.635, "bond_order": 0.73, "charge": -0.96, "hydrogen_bonds_accepted": 1}]}], "barrier": {"at_25_C_kJ_per_mol": {"ωB97M-V": 74.1, "PBE0-D3(BJ)": 70.7, "r²SCAN-D4": 59.2, "LC-ωPBE-D3(BJ)": 89.4, "ωB97M-V in C-PCM": 80.8}, "range_over_the_methods_kJ_per_mol": 30.2, "that_range_as_percent_of_ωB97M-V's_barrier": 41, "by_ωB97M-V_it_runs": "from the separate reactants to saddle 2", "its_parts_by_ωB97M-V_kJ_per_mol": {"energy_in_a_vacuum": -16.7, "the_continuum": 17.6, "zero_point_energy": 11.2, "thermal_enthalpy": -6.0, "minus_T_times_entropy": 68.0}, "the_same_rise_by_the_structures'_B3LYP-D4_kJ_per_mol": 56.1}, "rates": [{"celsius": 25, "barrier_by_ωB97M-V_kJ_per_mol": 74.1, "log10_of_the_rate_per_second_with_1_mol_per_L_of_etchant": {"ωB97M-V": -0.2, "PBE0-D3(BJ)": 0.4, "r²SCAN-D4": 2.4, "LC-ωPBE-D3(BJ)": -2.9, "ωB97M-V in C-PCM": -1.4}, "log10_of_the_dilute_rate_constant_from_the_separate_reactants_by_ωB97M-V_L_per_mol_s": -0.2}, {"celsius": 80, "barrier_by_ωB97M-V_kJ_per_mol": 86.6, "log10_of_the_rate_per_second_with_1_mol_per_L_of_etchant": {"ωB97M-V": 0.1, "PBE0-D3(BJ)": 0.7, "r²SCAN-D4": 2.4, "LC-ωPBE-D3(BJ)": -2.2, "ωB97M-V in C-PCM": -0.8}}], "net_reaction": {"about": "That bond's reaction with the neutral reagent, between separate molecules in the continuum with no explicit water, each at 1 mol/L but for water, which is pure. The path's own products may differ from these, as by taking up water. Against eight measured equilibria, ωB97M-V's net reactions are 28 kJ/mol (109%) too favourable for the four in which HF replaces a borate's OH, and 6 (47%) off on average for the rest.", "smiles": "CC(=O)OO + O[Si](O)(O)[Ge]([SiH3])([SiH3])[SiH3] >> CC(=O)O + O[Si](O)(O)[O][Ge]([SiH3])([SiH3])[SiH3]", "free_energy_at_25_C_kJ_per_mol": {"ωB97M-V": -443.3, "PBE0-D3(BJ)": -420.6, "r²SCAN-D4": -426.2, "LC-ωPBE-D3(BJ)": -436.3, "CCSD(T)": -446.7, "ωB97M-V in C-PCM": -440.1}, "energy_without_thermal_terms_by_ωB97M-V_kJ_per_mol": -453.0}, "other_saddles_or_held_points": {"about": "These are the structures' own B3LYP-D4 energies, with no thermal terms, above the reactants' complex. None is on the paths above.", "list": [{"between": ["intermediate 1", "an adduct"], "is_a_saddle": true, "energy_kJ_per_mol": 41.1, "changing_bonds_ang": ["O–H 1.20", "O–H 1.22"]}, {"between": ["the reactants' complex", "an adduct"], "is_a_saddle": true, "energy_kJ_per_mol": 76.7, "changing_bonds_ang": ["O–H 1.45", "Si–O 2.54", "O–H 1.05"]}]}, "starts_in_the_search": 6707, "series": ["Si(OH)₃ bound to a larger piece of Si or SiGe, in which what changes is the group that leaves", "Si(OH)₃–Ge(SiH₃)₃ with each etchant"], "structures_ang": {"the separate cluster": ["O 0.688 -0.786 2.591", "Si 1.306 -0.841 1.064", "O 1.676 -2.378 0.600", "O 2.798 -0.146 0.975", "Ge -0.322 0.211 -0.314", "Si -2.354 -1.042 -0.226", "Si -0.700 2.427 0.498", "Si 0.509 0.283 -2.552", "H 1.200 -1.163 3.326", "H 0.960 -3.030 0.549", "H 2.882 0.796 1.188", "H -2.115 -2.440 -0.671", "H -2.881 -1.069 1.163", "H -3.380 -0.432 -1.111", "H -1.266 2.380 1.871", "H -1.651 3.151 -0.385", "H 0.579 3.183 0.537", "H 0.765 -1.093 -3.050", "H 1.781 1.051 -2.602", "H -0.475 0.938 -3.451"], "the reactants' complex": ["O 1.333 -0.939 -1.147", "Si -0.154 -0.432 -0.656", "O -1.104 -0.914 -1.915", "O -0.181 1.198 -0.443", "Ge -0.865 -1.370 1.414", "Si -2.583 0.013 2.332", "Si -1.706 -3.573 1.033", "Si 0.963 -1.470 2.950", "O 3.162 1.841 -1.737", "O 2.983 2.504 -0.481", "C 2.982 1.659 0.572", "C 2.795 2.413 1.851", "O 3.102 0.454 0.469", "O -0.396 0.439 -4.241", "O -3.758 -1.016 -1.526", "O 0.779 2.347 -2.744", "H 2.093 -0.518 -0.691", "H -2.091 -0.936 -1.779", "H 0.112 1.749 -1.209", "H -2.033 1.351 2.675", "H -3.156 -0.589 3.565", "H -3.684 0.198 1.350", "H -2.915 -3.521 0.168", "H -0.682 -4.412 0.358", "H -2.078 -4.226 2.316", "H 1.402 -0.105 3.333", "H 0.551 -2.192 4.183", "H 2.113 -2.192 2.347", "H 2.279 2.035 -2.180", "H 1.767 2.224 2.198", "H 3.489 2.013 2.603", "H 2.943 3.492 1.721", "H 0.218 -0.112 -4.750", "H -0.688 -0.130 -3.490", "H -4.019 -0.363 -0.856", "H -3.962 -1.873 -1.117", "H 0.389 1.713 -3.406", "H 0.601 3.242 -3.071"], "saddle 1": ["O 2.306 -2.573 -0.606", "Si 0.972 -1.526 -0.543", "O -0.137 -2.674 -0.962", "O 1.416 -0.425 -1.737", "Ge 1.057 -0.881 1.766", "Si 2.598 0.905 2.153", "Si 1.982 -2.781 2.892", "Si -1.053 -0.436 2.795", "O -0.814 -0.137 -0.404", "O -1.534 0.174 -1.625", "C -2.532 -0.672 -1.894", "C -3.336 -0.212 -3.073", "O -2.743 -1.689 -1.252", "O -0.352 2.230 0.070", "O 1.744 2.269 -1.444", "O -2.386 3.411 -1.100", "H 3.160 -2.191 -0.358", "H -1.074 -2.400 -0.923", "H 2.173 -0.734 -2.260", "H 1.986 2.237 1.920", "H 3.769 0.765 1.245", "H 3.098 0.864 3.554", "H 3.411 -2.974 2.525", "H 1.911 -2.611 4.369", "H 1.244 -4.024 2.540", "H -0.915 -0.515 4.276", "H -1.580 0.911 2.462", "H -2.052 -1.456 2.381", "H 2.597 2.456 -1.023", "H -2.889 0.663 -3.561", "H -3.428 -1.044 -3.786", "H -4.346 0.045 -2.714", "H -2.480 3.085 -2.010", "H -0.550 1.161 -0.076", "H 1.712 1.287 -1.561", "H 0.488 2.390 -0.477", "H -2.317 4.375 -1.186", "H -1.106 2.726 -0.378"], "intermediate 1": ["O -0.032 -1.453 -1.092", "Si 0.184 -0.154 -0.029", "O 0.302 1.361 -0.743", "O 1.944 -0.323 -0.088", "Ge 0.125 -0.403 2.386", "Si 0.257 -2.739 2.870", "Si -1.830 0.458 3.444", "Si 2.061 0.646 3.317", "O -1.621 0.000 0.279", "O -2.524 -0.025 -0.900", "C -2.859 1.188 -1.354", "C -3.941 1.102 -2.391", "O -2.348 2.223 -0.957", "O 1.910 2.210 -2.735", "O 3.057 -0.052 -2.325", "O 1.429 -1.747 -3.369", "H -0.956 -1.695 -1.255", "H -0.548 1.846 -0.749", "H 2.283 -1.137 0.315", "H -0.945 -3.445 2.351", "H 0.352 -3.010 4.331", "H 1.454 -3.337 2.218", "H -2.102 1.852 3.003", "H -3.022 -0.373 3.128", "H -1.681 0.481 4.927", "H 1.991 0.710 4.803", "H 3.297 -0.098 2.954", "H 2.200 2.038 2.811", "H 2.516 -0.734 -2.863", "H -4.037 0.089 -2.801", "H -4.890 1.383 -1.905", "H -3.732 1.827 -3.188", "H 0.857 -1.732 -2.558", "H 2.421 2.985 -2.452", "H 1.293 2.005 -1.983", "H 2.658 -0.166 -1.358", "H 1.760 -2.656 -3.440", "H 2.717 0.872 -2.603"], "saddle 2": ["O 0.018 -1.448 -1.142", "Si 0.231 -0.165 -0.062", "O 0.352 1.344 -0.779", "O 1.974 -0.345 -0.051", "Ge 0.104 -0.384 2.397", "Si 0.316 -2.711 2.902", "Si -1.871 0.434 3.449", "Si 2.013 0.767 3.267", "O -1.497 -0.043 0.353", "O -2.554 -0.015 -0.835", "C -2.854 1.203 -1.253", "C -4.029 1.203 -2.193", "O -2.255 2.218 -0.912", "O 2.045 2.196 -2.694", "O 3.149 -0.077 -2.284", "O 1.558 -1.777 -3.357", "H -0.908 -1.671 -1.318", "H -0.504 1.822 -0.785", "H 2.303 -1.161 0.357", "H -0.873 -3.456 2.406", "H 0.437 -2.960 4.364", "H 1.523 -3.278 2.239", "H -2.161 1.824 3.007", "H -3.041 -0.419 3.110", "H -1.742 0.453 4.933", "H 1.927 0.931 4.744", "H 3.267 0.028 2.963", "H 2.121 2.124 2.665", "H 2.622 -0.772 -2.824", "H -4.255 0.200 -2.574", "H -4.902 1.579 -1.635", "H -3.824 1.896 -3.021", "H 0.952 -1.752 -2.571", "H 1.356 1.967 -2.014", "H 1.566 2.276 -3.534", "H 2.744 -0.184 -1.332", "H 1.889 -2.688 -3.405", "H 2.801 0.842 -2.580"], "the products' complex": ["O -0.246 2.475 2.062", "Si 0.857 1.296 1.861", "O 1.649 1.065 3.280", "O 1.988 1.653 0.739", "Ge 0.829 -1.755 1.043", "Si 2.376 -2.316 2.795", "Si 1.917 -1.414 -1.074", "Si -1.039 -3.260 0.991", "O 0.094 -0.108 1.515", "O -1.234 1.538 -1.881", "C -1.498 0.429 -2.360", "C -1.148 0.050 -3.767", "O -2.130 -0.501 -1.686", "O -2.270 2.755 0.319", "O 1.264 2.686 -1.637", "O -2.541 0.013 0.816", "H -0.977 2.617 1.404", "H 2.354 1.681 3.525", "H 1.716 2.030 -0.140", "H 1.726 -2.183 4.123", "H 3.578 -1.449 2.735", "H 2.792 -3.729 2.597", "H 1.946 -2.706 -1.807", "H 1.171 -0.415 -1.871", "H 3.311 -0.946 -0.873", "H -1.859 -3.073 2.214", "H -1.881 -3.052 -0.212", "H -0.490 -4.640 0.971", "H -1.613 -0.015 1.154", "H -0.811 -0.994 -3.816", "H -2.060 0.140 -4.381", "H -0.383 0.727 -4.166", "H -1.939 2.380 -0.533", "H -2.625 3.633 0.118", "H 1.865 2.380 -2.334", "H 0.394 2.289 -1.861", "H -2.770 0.962 0.847", "H -2.314 -0.240 -0.711"]}, "run_times": ["search by a learned potential (OrbMol-v2) plus a model of solvation (38 atoms): 1,570 s on 32 vCPUs (AMD EPYC).", "convergence of saddles, with the descents to their ends, by B3LYP-D4 in C-PCM water, in PySCF, 4 runs (38 atoms): 1,648 to 3,498 s each on 16 vCPUs (AMD EPYC).", "relaxation of the lowest candidates by B3LYP-D4 in C-PCM water, in PySCF, 3 runs (38 atoms): 1,283 to 1,534 s each on 16 vCPUs (AMD EPYC).", "vibrations by B3LYP-D4 in C-PCM water, in PySCF, 10 runs (38 atoms): 833 to 1,553 s each on 32 vCPUs (AMD EPYC, Intel Xeon).", "def2-TZVPD single points in PySCF, in four functionals in SMD water, and in ωB97M-V also in C-PCM and a vacuum, 7 runs (38 atoms): 898 to 1,312 s each on 16 vCPUs (AMD EPYC, Intel Xeon).", "search by a learned potential (OrbMol-v2) plus a model of solvation, 3 runs (18 to 21 atoms): 264 to 634 s each on 16 vCPUs (AMD EPYC).", "relaxation of the lowest candidates by B3LYP-D4 in C-PCM water, in PySCF, 2 runs (20 to 21 atoms): 352 to 593 s each on 8 vCPUs (Intel Xeon).", "vibrations by B3LYP-D4 in C-PCM water, in PySCF, 3 runs (18 to 21 atoms): 214 to 605 s each on 16 vCPUs (AMD EPYC, Intel Xeon).", "relaxation of the lowest candidates by B3LYP-D4 in C-PCM water, in PySCF, 3 runs (8 to 18 atoms): 30 to 246 s each on 4 vCPUs (AMD EPYC).", "search by a learned potential (OrbMol-v2) plus a model of solvation, 2 runs (8 to 9 atoms): 22 to 279 s each on 4 vCPUs (AMD EPYC).", "vibrations by B3LYP-D4 in C-PCM water, in PySCF, 2 runs (8 to 9 atoms): 50 to 58 s each on 4 vCPUs (AMD EPYC).", "def2-TZVPD single points in PySCF, in four functionals in SMD water, and in ωB97M-V also in C-PCM and a vacuum, 5 runs (8 to 21 atoms): 44 to 615 s each on 4 vCPUs (AMD EPYC, Intel Xeon)."]}